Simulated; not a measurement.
{"formula": "Ba3Bi2Te2S4", "space_group": "R-3m", "property": "dielectric response", "method": {"name": "r²SCAN perturbation theory for the field, and r²SCAN+rVV10 finite displacements for the vibrations, at 0 K", "program": "dft", "known_error": "In our tests of r²SCAN on salts of Pb or Bi, without spin–orbit coupling, the static permittivity was typically 17% from the measured one and up to 68% (12 crystals), and no electronic permittivity under 10 was compared with a measurement."}, "notes": ["The indices and the reflectance, at normal incidence, hold well below the gap and above the vibrations, and the polarisability is by Clausius and Mossotti's relation. A single permittivity is a mean over directions, and the single index and the reflectance follow from the mean electronic permittivity. The principal indices are listed lowest first, and the birefringence is their spread.", "Tensors have x along a and y in the plane of a and b, and a Born tensor is that of the atom at its site's listed position, with a row for each direction of the field. An element's sites are numbered in the structure's order.", "The listed frequencies are harmonic, at Γ and transverse, with each degenerate set given once. Stability away from Γ wasn't calculated.", "The remaining notes are on the crystal's structure and ground state.", "The ground state's two gaps alone don't show whether spin–orbit coupling has inverted the bands.", "Without spin–orbit coupling, the gap in r²SCAN+rVV10 of a compound of Pb, Bi or Po can be far wider than the real one, as it is in PbTe and Bi₂Te₃.", "With spin–orbit coupling a gap in r²SCAN+rVV10 is usually too narrow, unless the bands are inverted, so it needn't be nearer the real one than the gap without."], "caution": "Some of these results are doubtful; see the notes after them.", "values": {"static_permittivity": 33.0, "electronic_permittivity": 8.63, "ionic_permittivity": 24.4, "refractive_index": 2.94, "principal_refractive_indices": [2.523, 3.124, 3.124], "birefringence": 0.602, "reflectance_below_the_gap": 0.242, "electronic_polarisability_Å3_per_formula_unit": 60.9, "static_permittivity_tensor": [[42.8, 0, 0], [0, 42.8, 0], [0, 0, 13.6]], "electronic_permittivity_tensor": [[9.76, 0, 0], [0, 9.76, 0], [0, 0, 6.37]], "born_charges_e": [{"site": "Ba1", "mean": 2.92, "tensor": [[2.52, 0, 0], [0, 2.52, 0], [0, 0, 3.71]]}, {"site": "Ba2", "mean": 2.8, "tensor": [[2.44, 0, 0], [0, 2.44, 0], [0, 0, 3.52]]}, {"site": "Bi", "mean": 4.29, "tensor": [[5.67, 0, 0], [0, 5.67, 0], [0, 0, 1.53]]}, {"site": "Te", "mean": -1.82, "tensor": [[-2.55, 0, 0], [0, -2.55, 0], [0, 0, -0.37]]}, {"site": "S1", "mean": -3.75, "tensor": [[-4.2, 0, 0], [0, -4.2, 0], [0, 0, -2.85]]}, {"site": "S2", "mean": -2.97, "tensor": [[-2.62, 0, 0], [0, -2.62, 0], [0, 0, -3.69]]}], "infrared_active_frequencies_cm-1": [31, 57, 70, 97, 125, 147, 161, 170, 179, 245], "permittivity_that_each_adds": [10.2, 0.0, 1.6, 5.7, 0.0, 0.13, 3.73, 0.8, 2.23, 0.04], "other_optical_frequencies_cm-1": [20, 36, 53, 93, 104, 148, 167, 173, 236, 255], "highest_polar_longitudinal_frequency_cm-1": 266}, "structure": {"cell": {"a": 4.408, "c": 63.337}, "sites": [["Ba", "3a", 0, 0, 0], ["Ba", "6c", 0, 0, 0.2737], ["Bi", "6c", 0, 0, 0.4491], ["Te", "6c", 0, 0, 0.1907], ["S", "6c", 0, 0, 0.0885], ["S", "6c", 0, 0, 0.3631]], "relaxed_in": "r²SCAN+rVV10", "starting_structure": "a calculated one, made by putting other elements into a structure from the Materials Project or the Crystallography Open Database and relaxing it with the learned potential PET-OMat"}, "ground_state": {"method": "r²SCAN+rVV10", "program": "dft", "energy_above_hull_meV_per_atom": 29, "magnetic_order": "none"}, "notes_on_the_results": {"notes": ["The least direct gap is only 0.93 eV in r²SCAN+rVV10, whose gaps are usually too narrow, and spin–orbit coupling is left out, so the electronic permittivity and the figures that follow from it may be far off.", "Of the 24.4 that the ions add to the mean permittivity, 10.2 comes from the vibration at 31 cm⁻¹ (kinetic energy 46% Ba and 39% Bi), 5.70 from that at 97 cm⁻¹ (64% Te, 23% Bi and 10% Ba) and 3.73 from that at 161 cm⁻¹ (81% S and 17% Ba). The polar vibrations' mean frequency, weighted by what each adds and taken over inverse squares, is 46 cm⁻¹.", "The lowest optical vibration's kinetic energy is 68% Bi and 25% Te, and the highest one's 87% S and 13% Ba.", "Spin–orbit coupling more than halves the gap in r²SCAN+rVV10, so these values, which leave it out, may be far off.", "The structure's symmetry forbids piezoelectricity."]}, "run_times": {"this_property": ["r²SCAN+rVV10 finite-difference Γ-point phonons with their ground state, 2 runs (11 atoms): 48 s (100 k-points) and 1.8 min (242 k-points) on 16 vCPUs (AMD EPYC).", "r²SCAN DFPT permittivity and Born charges with their ground state (11 atoms, 100 k-points, further k-points of its own for the field's response): 45 s on 16 vCPUs (AMD EPYC).", "Together these used 54 vCPU-minutes."]}}